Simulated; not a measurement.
{"formula": "ZrTa5Nb6", "space_group": "Immm", "property": "Bader charges", "method": {"name": "r²SCAN, with Bader's analysis of the density", "program": "our DFT code", "known_error": "In our tests on over 100 crystals, our DFT code's and VASP's mean charges of an element differed by 0.01 e in the median, and by about 0.3 e at most, in perchlorates, where our DFT code's match a calculation with all the electrons."}, "notes": ["Sites are numbered by element in the order of the structure's list, and are given only where an element's atoms differ by 0.05 e or more.", "A Bader charge is not an oxidation state: in a salt it's usually smaller, and in an alloy it also counts how the atoms share the space.", "Our own script averages the atoms' charges, and gives any maximum of the density on a bond between two like atoms of a non-metal or metalloid to those atoms.", "Electrons between the atoms, as in an electride, count as an atom's unless the density has a maximum there.", "The values leave out spin–orbit coupling."], "structure": {"cell": {"a": 4.708, "b": 6.67, "c": 14.054}, "sites": [["Zr", "2a", 0, 0, 0], ["Ta", "2d", 0.5, 0, 0.5], ["Ta", "4i", 0, 0, 0.3329], ["Ta", "4j", 0.5, 0, 0.1668], ["Nb", "4h", 0, 0.2393, 0.5], ["Nb", "8l", 0, 0.2542, 0.1705]], "relaxed_in": "r²SCAN", "starting_structure": "a calculated one from the Alexandria database"}, "values": {"mean_charges_e": {"Zr": 0.91, "Ta": -0.18, "Nb": 0.0}, "charges_of_unlike_sites_e": {"Ta1": -0.22, "Ta2": -0.09, "Ta3": -0.26, "Nb1": -0.07, "Nb2": 0.04}, "mean_basin_volumes_Å3": {"Zr": 15.6, "Ta": 19.4, "Nb": 18.0}}, "ground_state": {"method": "r²SCAN", "program": "our DFT code", "energy_above_hull_meV_per_atom": 43, "magnetic_order": "none"}, "run_times": {"this_property": ["Our DFT code, r²SCAN single point with Bader charges (12 atoms, 432 k-points): 21 s on 16 vCPUs (AMD EPYC)."]}}